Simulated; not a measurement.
{"title": "SiH₄(g) → SiH₃* + H*, at the two atoms of one dimer (bare Ga and bare As) on GaAs(001)-c(4×4)α", "sort": "dissociative adsorption", "process": "epitaxy on GaAs from the vapour, or its doping, pretreatment or contamination", "equation": "SiH₄(g) → SiH₃* + H*", "surface": "GaAs(001)-c(4×4)α: blocks of three Ga–As dimers on a whole layer of As. It is clean. The site is the two atoms of one dimer (Ga and As), which are bare. That dimer is the middle one of its block. In the equation, * marks a group on the surface.", "molecules": ["silane"], "series": [{"series": "dissociative adsorption, as the face changes (reaction: SiH₄(g) → SiH₃* + H*; crystal: GaAs; cover of the other sites: none)", "what_changes": "the face", "here": "(001)-c(4×4)α, at the two atoms of one dimer (bare Ga and bare As)"}, {"series": "dissociative adsorption, as the reaction changes (crystal: GaAs; face: (001)-c(4×4)α; cover of the other sites: none; at the two atoms of one dimer (bare Ga and bare As))", "what_changes": "the reaction", "here": "SiH₄(g) → SiH₃* + H*"}], "method": {"slab": "The slab has 8 atomic layers, and was built at the bulk's r²SCAN+rVV10 lattice constants. Its lowest two layers are held, as is the underside's ending of H on three dangling bonds in four. The top's reconstruction and cover were chosen, and weren't tested against others. For this record DFT relaxed all but the 28 held atoms of the slab's 74 (Ga₂₇As₃₅H₁₂), in a periodic cell of 11.30 by 11.30 Å at 90° (1.28 nm²) that is 27.5 Å high.", "dft": "Plane-wave PAW DFT in our DFT code, with a cutoff of 510 eV (around which the plane waves fade out), a 2×2 mesh of k-points shifted from Γ by 0.5 and 0.5 of a step, Gaussian smearing of 0.02 eV and a dipole correction. Each gas is one molecule in a box, at the same cutoff. Structures were converged on r²SCAN+rVV10's own forces, to 0.03 eV/Å unless a doubt says otherwise, by our optimiser, in which a learned potential only chooses the next point. Each energy is then a single point with a search for lower electronic states, magnetic ones included. The values in HSE06-D3(BJ), rev-vdW-DF2 and RPBE are such single points on r²SCAN+rVV10's structures, and not those methods' own minima or saddles. RPBE has no dispersion term, so can put a state that dispersion binds, as it does a large adsorbed molecule, far too high.", "search": "Paths were searched with the potential PET-MAD (PET-MAD-S 1.6, learned from r²SCAN without spin), with D3(BJ) added. From 2 choices of reacting atoms it relaxed 99 poses with the bonds half made, tried to climb from 17 of them to saddles, and drove the bonds from 10 other starts, and found 18 paths, repeats included. The choices were of these sorts: SiH₃ goes to the Ga atom and H to the As atom; SiH₃ goes to the As atom and H to the Ga atom. 3 of the lowest paths were then tried in DFT. The record gives one that runs downhill from the gas if there is one, and otherwise the lowest, preferring those without side reactions. Each saddle has a negative curvature in DFT, and was followed down on both sides. A lower path, or another reaction altogether, may exist. Any barrier between the gas and the path's start wasn't searched for in DFT.", "zero_point_terms": "They are harmonic, from the vibrations of 11 atoms at and around the reacting bonds, with all the others held. Each is for r²SCAN+rVV10's own states, and needn't suit a method whose value is between others.", "warnings": "The optimiser's points go through the program's interface for dynamics, which can warn of a trajectory's energy whenever the search jumps to an unrelated structure. A real change of electronic state at a given structure shows against its single point, and is then listed as a doubt."}, "known_errors": ["This sort of step missed our check against measurements. Against 3 measured activation energies of hydrides' and HCl's sticking on Si(001) and Ge(001), with zero-point terms added and the lowest of our mechanisms for each, r²SCAN+rVV10 was off by 0.33 eV on average (98% of their mean size), and too low in each. On the same structures the error was 0.26 eV (77%) in HSE06-D3(BJ), 0.21 eV (62%) in rev-vdW-DF2, 0.19 eV (57%) in RPBE. An apparent activation energy of sticking is only a rough measure of the saddle's energy from the gas.", "In 94 random steps of this kind, a second search with two to four times the tries found a path more than 0.1 eV lower, or one with no barrier, in 6, where barriers averaged 1.0 eV. Six slower ones hadn't ended, and neither search can find a mechanism that wasn't among its routes.", "On our structures, mostly of non-metals, VASP's single points repeated 133 of r²SCAN+rVV10's barriers to 0.008 eV on average (1% of their mean size), and 159 reaction energies to 0.012 eV (1%). A finer k-mesh moved such values by under 0.01 eV on average (under 1%), and by 0.17 eV at most.", "Energies are electronic ones, extrapolated to no smearing, with no zero-point, thermal or entropy terms and no spin–orbit coupling. They hold for this slab and coverage, and the slab's size wasn't varied for this case."], "reacting_bonds": {"site_and_mechanism": "SiH₃ goes to the As atom and H to the Ga atom", "bonds_to_form": ["Si75–As6", "H76–Ga4"], "bonds_to_break": ["Si75–H76"]}, "outcome": "One saddle was found on the path.", "values": [{"quantity": "barrier", "definition": "The energy of the saddle less that of the adsorbed complex. The path itself starts 0.06 eV above the latter, and no barrier between those two was calculated.", "eV": {"r²SCAN+rVV10": 1.06, "HSE06-D3(BJ)": 1.09, "rev-vdW-DF2": 1.09, "RPBE": 1.06}, "agreement": "The slab's 3 methods with dispersion span 0.03 eV, or 3% of r²SCAN+rVV10's value.", "zero_point_term_to_add_eV": {"r²SCAN+rVV10": -0.04}}, {"quantity": "saddle's energy from the gas", "definition": "The energy of the saddle less that of the reactants apart. It's negative where the saddle lies below the gas's level.", "eV": {"r²SCAN+rVV10": 0.72, "HSE06-D3(BJ)": 0.63, "rev-vdW-DF2": 0.82, "RPBE": 1.19}, "agreement": "The slab's 3 methods with dispersion agree on the sign, and span 0.19 eV, or 26% of r²SCAN+rVV10's value. RPBE, without dispersion, has the same sign as r²SCAN+rVV10.", "zero_point_term_to_add_eV": {"r²SCAN+rVV10": 0.0}}, {"quantity": "reverse barrier", "definition": "The energy of the saddle less that of the path's end.", "eV": {"r²SCAN+rVV10": 1.25, "HSE06-D3(BJ)": 1.33, "rev-vdW-DF2": 1.16, "RPBE": 1.1}, "agreement": "The slab's 3 methods with dispersion span 0.17 eV, or 14% of r²SCAN+rVV10's value.", "zero_point_term_to_add_eV": {"r²SCAN+rVV10": -0.03}}, {"quantity": "largest rise", "definition": "Each method's own largest rise from one state to a later one, between the reactants and the products, among the states that it calculated. In r²SCAN+rVV10 it's from the adsorbed complex to the saddle.", "eV": {"r²SCAN+rVV10": 1.06, "HSE06-D3(BJ)": 1.09, "rev-vdW-DF2": 1.09, "RPBE": 1.19}, "agreement": "The slab's 3 methods with dispersion span 0.03 eV, or 3% of r²SCAN+rVV10's value.", "zero_point_term_to_add_eV": {"r²SCAN+rVV10": -0.04}}, {"quantity": "adsorption energy", "definition": "The energy of the adsorbed complex less that of the reactants apart. It's negative where the gas binds, before it reacts. Only places near the reacting sites were searched.", "eV": {"r²SCAN+rVV10": -0.34, "HSE06-D3(BJ)": -0.46, "rev-vdW-DF2": -0.27, "RPBE": 0.13}, "agreement": "The slab's 3 methods with dispersion agree on the sign, and span 0.19 eV, or 56% of r²SCAN+rVV10's value. RPBE, without dispersion, has the opposite sign to r²SCAN+rVV10.", "zero_point_term_to_add_eV": {"r²SCAN+rVV10": 0.04}}, {"quantity": "reaction energy", "definition": "The energy of the path's end less that of the reactants apart. It's negative where the step releases energy. The product is the minimum in which this path ends, and may not be the lowest.", "eV": {"r²SCAN+rVV10": -0.53, "HSE06-D3(BJ)": -0.69, "rev-vdW-DF2": -0.34, "RPBE": 0.08}, "agreement": "The slab's 3 methods with dispersion agree on the sign, and span 0.35 eV, or 66% of r²SCAN+rVV10's value. RPBE, without dispersion, has the opposite sign to r²SCAN+rVV10.", "zero_point_term_to_add_eV": {"r²SCAN+rVV10": 0.02}}], "rate_constants": {"about": "log₁₀ of rates in s⁻¹ over one saddle at one site, by harmonic transition-state theory. Each takes its method's energies, and r²SCAN+rVV10's quantum vibrations of the atoms that the zero-point terms cover, with those under 50 cm⁻¹ raised to that. The spread is that of the methods with dispersion. It isn't the whole error, since tunnelling, other paths, anharmonic motion and the other atoms' entropy are left out. None is given where a barrier is too low for the theory, or from a molecule that the method binds by under 3kT. They haven't been checked against measurements, and aren't rates of growth or etching.", "tables": [{"of": "From the gas over the saddle. It's for a free site and an ideal gas at 1 Torr, and holds while adsorbed molecules mostly desorb again. None is given where they would mostly fill the site.", "rates": [{"celsius": 400, "log10_per_second": {"r²SCAN+rVV10": -2.7, "HSE06-D3(BJ)": -2.0, "rev-vdW-DF2": -3.4, "RPBE": -6.2}, "spread_in_decades": 1.4}, {"celsius": 550, "log10_per_second": {"r²SCAN+rVV10": -1.6, "HSE06-D3(BJ)": -1.1, "rev-vdW-DF2": -2.2, "RPBE": -4.5}, "spread_in_decades": 1.1}, {"celsius": 700, "log10_per_second": {"r²SCAN+rVV10": -0.8, "HSE06-D3(BJ)": -0.4, "rev-vdW-DF2": -1.3, "RPBE": -3.3}, "spread_in_decades": 0.9}]}, {"of": "From the adsorbed complex over the saddle. The molecule can desorb instead, so this doesn't rank gases by how readily they react.", "rates": [{"celsius": 400, "log10_per_second": {"r²SCAN+rVV10": 4.3, "HSE06-D3(BJ)": 4.1, "rev-vdW-DF2": 4.1, "RPBE": null}, "spread_in_decades": 0.2}, {"celsius": 550, "log10_per_second": {"r²SCAN+rVV10": 5.7, "HSE06-D3(BJ)": 5.5, "rev-vdW-DF2": 5.5, "RPBE": null}, "spread_in_decades": 0.2}, {"celsius": 700, "log10_per_second": {"r²SCAN+rVV10": 6.7, "HSE06-D3(BJ)": 6.5, "rev-vdW-DF2": null, "RPBE": null}}]}, {"of": "Backwards from the path's end over the saddle.", "rates": [{"celsius": 400, "log10_per_second": {"r²SCAN+rVV10": 3.3, "HSE06-D3(BJ)": 2.7, "rev-vdW-DF2": 4.0, "RPBE": 4.3}, "spread_in_decades": 1.3}, {"celsius": 550, "log10_per_second": {"r²SCAN+rVV10": 5.0, "HSE06-D3(BJ)": 4.5, "rev-vdW-DF2": 5.5, "RPBE": 5.8}, "spread_in_decades": 1.0}, {"celsius": 700, "log10_per_second": {"r²SCAN+rVV10": 6.1, "HSE06-D3(BJ)": 5.7, "rev-vdW-DF2": 6.6, "RPBE": 6.9}, "spread_in_decades": 0.9}]}]}, "states": {"about": "All of these are r²SCAN+rVV10's, unless a key names another method. An atom's number is its place in the cell, and a bonded neighbour is any atom within about 1.3 times the sum of the covalent radii, which at a saddle can be a mere contact. Energies count from the surface before the step, with any arriving gas far away. An imaginary wavenumber is from DFT's curvature along a direction that the optimiser's model gave, so its size is a lower limit. Stiff vibrations are the harmonic ones above 1300 cm⁻¹, of the atoms around the reacting bonds alone. Bader's charges are left out where their basins were doubtful, and on a slab with covalent bonds between like atoms, where their signs can mislead. Löwdin's are on another scale, and are too positive by the electrons that their orbitals miss, as their mean shows. A slab's gap and edges are those of the whole thin slab at its k-points, surface states and underside included, so they aren't the material's own. Those points omit Γ, so they can overstate even the slab's gap, and serve only to compare states. Where a molecule has no bound empty level, its LUMO is a state of its box. The dipole is the whole cell's, and is positive where its positive end is on top.", "in_order": [{"state": "the surface before the step", "is": "a minimum", "bonded_neighbours_Å": {"Ga4": "As10 2.40, As11 2.40, As6 2.47", "As6": "Ga4 2.47, As12 2.50, As14 2.51"}, "loewdin_charges_e": {"Ga4": 0.25, "As6": 0.02, "mean of all atoms": 0.03}, "gap_eV": {"r²SCAN+rVV10": 1.15, "HSE06-D3(BJ)": 1.59}, "band_edges_from_the_vacuum_eV": {"r²SCAN+rVV10": {"highest_filled": -4.95, "lowest_empty": -3.79}, "HSE06-D3(BJ)": {"highest_filled": -5.14, "lowest_empty": -3.54}}, "dipole_e_Å": -0.17}, {"state": "the arriving gas", "is": "a molecule of SiH₄", "lengths_Å": {"Si75–H76": 1.48}, "stiff_vibrations_per_cm": [2237, 2242, 2243, 2244], "bonded_neighbours_Å": {"Si75": "H78 1.48, H77 1.48, H76 1.48, H79 1.48", "H76": "Si75 1.48"}, "loewdin_charges_e": {"Si75": 0.56, "H76": -0.08, "mean of all atoms": 0.05}, "homo_lumo_gap_eV": {"r²SCAN+rVV10": 8.81, "HSE06-D3(BJ)": 9.0}}, {"state": "the adsorbed complex", "is": "a minimum off the path, the lowest that was found with the gas whole, which may lie at another site", "energy_eV": -0.34, "lengths_Å": {"Si75–H76": 1.52, "H76–Ga4": 2.07, "Si75–Ga4": 3.22}, "stiff_vibrations_per_cm": [1998, 2234, 2256, 2268], "bonded_neighbours_Å": {"Ga4": "As10 2.41, As11 2.41, As6 2.49", "Si75": "H77 1.48, H79 1.48, H78 1.48, H76 1.52", "H76": "Si75 1.52"}, "loewdin_charges_e": {"Ga4": 0.21, "Si75": 0.63, "H76": -0.1, "mean of all atoms": 0.03}, "gap_eV": {"r²SCAN+rVV10": 1.17, "HSE06-D3(BJ)": 1.62}, "dipole_e_Å": 0.05}, {"state": "the path's start", "is": "a minimum", "energy_eV": -0.29, "lengths_Å": {"Si75–As6": 3.95, "H76–Ga4": 2.12, "Si75–H76": 1.51}}, {"state": "the saddle", "is": "a saddle", "energy_eV": 0.72, "lengths_Å": {"Si75–As6": 2.68, "H76–Ga4": 1.7, "Si75–H76": 1.78}, "angles_deg": {"H76–Si75–As6": 73, "Si75–H76–Ga4": 130}, "imaginary_wavenumber_per_cm": 346, "stiff_vibrations_per_cm": [1514, 2165, 2181, 2236], "bonded_neighbours_Å": {"Ga4": "H76 1.70, As10 2.41, As11 2.41, As6 2.47", "As6": "Ga4 2.47, As12 2.48, As14 2.49, Si75 2.68", "Si75": "H77 1.48, H79 1.49, H78 1.49, H76 1.78, As6 2.68", "H76": "Ga4 1.70, Si75 1.78"}, "loewdin_charges_e": {"Ga4": 0.2, "As6": -0.01, "Si75": 0.58, "H76": -0.11, "mean of all atoms": 0.03}, "gap_eV": {"r²SCAN+rVV10": 0.98, "HSE06-D3(BJ)": 1.4}, "dipole_e_Å": -0.11}, {"state": "the path's end", "is": "a minimum", "energy_eV": -0.53, "lengths_Å": {"Si75–As6": 2.36, "H76–Ga4": 1.55, "Si75–H76": 4.24}, "stiff_vibrations_per_cm": [1965, 2220, 2245, 2245], "bonded_neighbours_Å": {"Ga4": "H76 1.55, As11 2.44, As10 2.44, As6 2.60", "As6": "Si75 2.36, As12 2.48, As14 2.48, Ga4 2.60", "Si75": "H77 1.48, H79 1.48, H78 1.48, As6 2.36", "H76": "Ga4 1.55"}, "loewdin_charges_e": {"Ga4": 0.17, "As6": 0.09, "Si75": 0.52, "H76": -0.07, "mean of all atoms": 0.03}, "gap_eV": {"r²SCAN+rVV10": 1.06, "HSE06-D3(BJ)": 1.51}, "dipole_e_Å": -0.03}]}, "structures": {"about": "Positions in Å of the reacting groups and the atoms that hold them, with the vacuum along +z. The slab is periodic in its plane, so two bonded atoms may be printed a cell apart. The minima and saddles are r²SCAN+rVV10's.", "the path's start": "Ga4 6.49 6.48 16.24; As6 8.21 8.20 16.76; As10 7.14 4.31 15.45; As11 4.31 7.14 15.45; As12 9.86 7.10 15.25; As14 7.10 9.86 15.25; Si75 5.70 6.71 19.42; H76 6.11 5.88 18.23; H77 5.37 8.07 18.94; H78 4.52 6.05 20.02; H79 6.84 6.74 20.36", "the saddle": "Ga4 6.36 6.35 16.43; As6 8.10 8.10 16.54; As10 7.14 4.30 15.43; As11 4.30 7.14 15.45; As12 9.92 7.06 15.22; As14 7.06 9.93 15.22; Si75 7.53 7.55 19.10; H76 6.55 6.44 18.12; H77 6.43 8.52 19.28; H78 7.44 6.41 20.05; H79 8.83 8.18 19.47", "the path's end": "Ga4 6.22 6.22 16.75; As6 8.05 8.05 16.49; As10 7.12 4.37 15.44; As11 4.37 7.12 15.44; As12 9.92 7.05 15.21; As14 7.05 9.91 15.21; Si75 9.05 9.05 18.38; H76 6.05 6.05 18.28; H77 7.97 9.67 19.18; H78 9.71 7.97 19.15; H79 10.02 10.05 17.89"}, "run_times": ["relaxations with the learned potential PET-MAD and D3(BJ) (74 atoms): 33 s on 8 vCPUs (Intel Xeon).", "search for the step's paths with the learned potential PET-MAD and D3(BJ) (79 atoms): 627 s on 16 vCPUs (Intel Xeon).", "r²SCAN+rVV10 relaxation in our DFT code, with the learned potential PET-MAD choosing the steps, 3 runs (74 to 79 atoms): 62 to 210 s each on 16 vCPUs (AMD EPYC, Intel Xeon).", "r²SCAN+rVV10 single point in our DFT code, with a search for lower electronic states, 6 runs (74 to 79 atoms): 143 to 357 s each on 16 vCPUs (AMD EPYC, Intel Xeon).", "r²SCAN+rVV10 relaxation of a molecule in our DFT code, with the learned potential PET-MAD choosing the steps (5 atoms): 19 s on 8 vCPUs (AMD EPYC).", "r²SCAN+rVV10 single point of a molecule in our DFT code, with a search for lower electronic states (5 atoms): 20 s on 8 vCPUs (AMD EPYC).", "r²SCAN+rVV10 search for saddles and their ends in our DFT code, with the learned potential PET-MAD choosing the steps (79 atoms): 2,268 s on 16 vCPUs (Intel Xeon).", "rev-vdW-DF2 single point of a molecule in our DFT code, with a search for lower electronic states (5 atoms): 10 s on 8 vCPUs (AMD EPYC).", "RPBE single point of a molecule in our DFT code, with a search for lower electronic states (5 atoms): 6 s on 8 vCPUs (AMD EPYC).", "HSE06-D3(BJ) single point of a molecule in our DFT code, with a search for lower electronic states (5 atoms): 15 s on 8 vCPUs (AMD EPYC).", "rev-vdW-DF2 single point in our DFT code, with a search for lower electronic states (74 atoms): 117 s on 16 vCPUs (AMD EPYC).", "RPBE single point in our DFT code, with a search for lower electronic states (74 atoms): 122 s on 16 vCPUs (AMD EPYC).", "HSE06-D3(BJ) single point in our DFT code, with a search for lower electronic states (74 atoms): 1,035 s on 16 vCPUs (Intel Xeon).", "rev-vdW-DF2 single points on 3 structures in our DFT code, with a search for lower electronic states (79 atoms): 554 s on 16 vCPUs (Intel Xeon).", "RPBE single points on 3 structures in our DFT code, with a search for lower electronic states (79 atoms): 623 s on 16 vCPUs (AMD EPYC).", "HSE06-D3(BJ) single points on 3 structures in our DFT code, with a search for lower electronic states (79 atoms): 70 s on one H100.", "r²SCAN+rVV10 force constants by finite differences in our DFT code, 4 runs (74 to 79 atoms): 551 to 3,290 s each on 16 vCPUs (AMD EPYC, Intel Xeon).", "r²SCAN+rVV10 force constants by finite differences in our DFT code (5 atoms): 48 s on 8 vCPUs (AMD EPYC)."]}